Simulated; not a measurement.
{"formula": "CsKP", "space_group": "P-3m1", "property": "band gap", "method": {"name": "HSE06, without phonons or spin–orbit coupling", "program": "dft", "known_error": "In our tests HSE06 closed several narrow gaps, of up to 0.3 eV, and an optical one of 0.75 eV. A zero can also be false where the real crystal has a lower symmetry."}, "caution": "The crystal's structure or ground state is in some doubt; see the notes after the results.", "structure": {"cell": {"a": 5.363, "c": 11.595}, "sites": [["Cs", "2d", "1/3", "2/3", 0.2153], ["K", "2d", "1/3", "2/3", 0.5311], ["P", "2c", 0, 0, 0.4032]], "relaxed_in": "r²SCAN+rVV10", "starting_structure": "a calculated one from the Alexandria database"}, "values": {"band_gap_eV": 0.0}, "ground_state": {"method": "r²SCAN+rVV10", "program": "dft", "energy_above_hull_meV_per_atom": 70, "band_gap_eV": 0.0, "magnetic_order": "ferromagnetic", "kind_of_order_is_decided_in_this_method": false}, "notes_on_the_results": {"notes": ["It isn't counted as a half-metal in HSE06: the majority spin has a gap of 0.10 eV, but the Fermi level lies at or beyond its upper edge.", "The remaining notes are on the crystal's structure and ground state.", "The crystal's relaxation began in space group C2/m with 6 atoms in the primitive cell, and ended within 0.03 Å of the higher symmetry of space group P-3m1.", "The magnetic order is undecided, since the lowest states are too close to rank with confidence. DFT often gives a metal weak moments that the real one lacks, so this one's may not be real."]}, "run_times": {"this_property": ["HSE06 single point with band energies (6 atoms, 50 k-points, bands at 9 k-points, spin-polarised): 59 s on 16 vCPUs (Intel Xeon)."]}}